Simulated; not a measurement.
{"fragment": "Mo((CH3)3CN)2(N(CH3)2)2", "formula": "MoC12H30N4", "covered_by": "I*, 6 in the cell, or 3.6 a nm²", "face": "tetragonal MoSi₂(112)", "about": "Part of a network of reactions for the thermal atomic layer deposition of MoSi2 on itself. The slab was cut from the crystal at rev-vdW-DF2's lattice (a = 3.215, c = 7.867 Å), and is 8.3 Å thick, with its lowest 57% of atoms held and Si outermost. In rev-vdW-DF2 it had the lowest surface energy of 19 endings of 9 low-index faces that aren't polar, each in its smallest cell, at chemical potentials midway between those of the film's equilibria with its two neighbouring solids. In rev-vdW-DF2's tests of this slab with Cl, CO and an adatom, a finer k-mesh than the energies' moved an energy of adsorption by up to 0.02 eV (1.8%), a wider cell (where the site was the same) by 0.03 eV (2.3%), and more held layers by 0.09 eV (7.4%), where the percentages are of those energies' mean size. Its outer atoms shift off their symmetric places, in patterns that lie within 0.02 eV a cell of one another. The film is taken to be this form of the crystal, though it may grow in another, or be amorphous.", "method": "Plane-wave PAW DFT in our DFT code. rev-vdW-DF2 made the structures and vibrations, from starts that learned potentials proposed, and r²SCAN+rVV10, optB88-vdW and RPBE are single points on those structures. optB88-vdW is close kin to rev-vdW-DF2, so their agreement shows little. RPBE has no dispersion, so it binds large fragments too weakly, to the slab and to each other. A star marks what is adsorbed. Energies are electronic, with no zero-point energy unless they say so. PET-MAD ran with D3 dispersion. The slab is Mo32Si80, with its lowest 64 atoms held, in a cell of 1.65 nm² by 30 Å, with a dipole correction. Its k-mesh is 2×2 shifted for structures and 2×2 shifted for energies, which are extrapolated from a Gaussian smearing of 0.2 eV. Each energy had a search for lower electronic states. rev-vdW-DF2's also tested for a magnet, and the other methods have spin only where it found one. In a bond or a structure the slab's atoms are marked (s) and the layer's (l), and z is from the slab's highest atom under the layer alone. Atoms count as bonded within 1.22 times the sum of their covalent radii plus 0.1 Å, and hollows of different stacking aren't told apart. Wavenumbers are with the slab held still, so by the reduced mass the stretch of a bond to one of its atoms is too low, by up to about half where that atom is much the lighter. The layer is held still too, so the stretch of a heavy atom's bond to one of its light atoms can be several times too low. The layer's copies are spectators, and whatever the equation names is added to them. Every structure has that same count, which stay whole on the slab but are arranged anew, and its energy is taken against the layer alone, as its own search arranged it, which needn't be the lowest way. What is added can squeeze the spectators into the rest of a small cell, which can cost more than on a wide face at this coverage. Only a metal atom that is added, bare or in a complex, may bond to spectators, and not if one of its ligands is their like. Any other bond to one counts as another species, and so as another step. Whether such a layer would form, or last at a process's temperature, isn't tested here.", "the_layer_alone_in_rev-vdW-DF2": {"copies_by_their_bonds": {"I to 1 Si": 6}}, "known_errors": ["Against 9 binding energies of H, O and small molecules on Ru, Rh and Ir, derived from measurements, the mean absolute error was 0.33 eV (29% of the mean size) in rev-vdW-DF2, 0.49 (43%) in r²SCAN+rVV10, 0.33 (29%) in optB88-vdW and 0.29 (25%) in RPBE. In rev-vdW-DF2, all of them were too strong. RPBE's error is mostly that of NH₃ and two alkanes, which it binds too weakly or not at all. In rev-vdW-DF2, 7 differences between them of over 0.2 eV (0.61 on average) were 25% off, and 100% had the right sign. So rev-vdW-DF2 missed our pass mark (0.2 eV and 25%, with differences under 50% off and 85% right in sign). Trends between faces are barely tested. No measured case had a halogen, a precursor or a large ligand, or was on Mo or a compound.", "In all 26 whole reactions that were checked against tabulated enthalpies (of metal halides, carbonyls and RuO₄), all four methods put the way from the gaseous precursor to the film too far uphill, by a mean 1.6 to 1.9 eV a molecule (47% to 57% of the mean size). Their spread doesn't show this error, and how it's shared among the steps is unknown.", "That check is of clean faces. Among spectators only two values were checked, water's binding among O on Ru and CO's barrier to burning among O on Rh (with 0.44 of a layer, against the measured 0.5), and the mean absolute error was 0.18 eV (20% of the mean size) in rev-vdW-DF2, 0.33 (37%) in r²SCAN+rVV10, 0.18 (21%) in optB88-vdW and 0.27 (30%) in RPBE. These are too few for a pass.", "A lower arrangement may exist. A fragment that is no step's reactant has seldom had such a start.", "Of 161 random states and tops on covered faces, a search twice as long from another seed found one lower by over 0.1 eV for 29 (18%), by 1.12 eV at most, and only a higher one for 25. It found one for 1 of the 2 that had none.", "In 14 random cases with no spin in the narrower cells, VASP's r²SCAN+rVV10 gave the saddles' heights over their two ends within 0.008 eV of this program's on average (1.0% of their mean size), and 0.04 eV at worst."], "search": "The learned potential PET-MAD relaxed 56 starts, and then 48 changes to the lowest. The starts brought the free molecule down onto the layer or into a hole in it, or took its poses from the clean face, so a lower form may lie behind a barrier. One more had DFT's state on the clean face, held while the spectators settled. Another learned potential relaxed the lowest again. DFT relaxed 6 of the proposed structures.", "reaction": "Mo((CH3)3CN)2(N(CH3)2)2(g) → Mo((CH3)3CN)2(N(CH3)2)2*", "its_energy_eV": {"covered": {"rev-vdW-DF2": -2.63, "r²SCAN+rVV10": -3.11, "optB88-vdW": -2.85, "RPBE": 1.27, "range": "4.38 eV, 178% of their mean size (0.48 eV without RPBE)", "signs": "differ, but only by RPBE's"}, "clean": {"rev-vdW-DF2": -3.08, "r²SCAN+rVV10": -3.47, "optB88-vdW": -3.25, "RPBE": -0.06}}, "rise_from_the_clean_face_eV": {"rev-vdW-DF2": 0.45, "r²SCAN+rVV10": 0.36, "optB88-vdW": 0.4, "RPBE": 1.33, "range": "0.97 eV, 153% of their mean size (0.09 eV without RPBE)", "signs": "agree"}, "entrance": "PET-MAD pressed the molecule through the layer onto the slab and lifted it off in several ways, and DFT relaxed only the highest point of the lowest one or two, with the height of its centre held and springs that keep its bonds from stretching far, which can raise it. A point whose layer then moved by over 0.8 Å is passed over, so the easiest way in may be lower. It lay 3.2 Å from the slab, and at -0.61 eV against the free molecule in rev-vdW-DF2. So no clear barrier over the gas was seen, but the potential may hide one further in. The layer moved by up to 0.5 Å in that relaxation, so a point further in may lie higher.", "in_rev-vdW-DF2": {"bonded": "N to 1 Si (×2)", "bonded_on_the_clean_face": "Mo to 1 Mo and 2 Si; N to 1 Si (×2)", "bonds_to_the_slab_Å": {"N34–Si(s)": [1.88], "N43–Si(s)": [1.88]}, "own_bonds_Å": {"C2–C6": 1.54, "C6–C7": 1.54, "C6–C11": 1.53, "Mo1–N15": 1.75, "C6–N15": 1.46, "C16–C20": 1.53, "C20–C21": 1.54, "C20–C25": 1.54, "Mo1–N29": 1.75, "C20–N29": 1.46, "Mo1–N34": 2.27, "C30–N34": 1.49, "N34–C35": 1.49, "Mo1–N43": 2.24, "C39–N43": 1.49, "N43–C44": 1.49}, "bader_charge_e": -0.41, "bader_charges_e": {"Mo1": 1.92, "C2": 0.02, "C6": 0.36, "C7": 0.03, "C11": 0.03, "N15": -0.97, "C16": 0.02, "C20": 0.35, "C21": 0.03, "C25": 0.03, "N29": -0.96, "C30": 0.28, "N34": -1.35, "C35": 0.27, "C39": 0.27, "N43": -1.35, "C44": 0.27}, "work_function_eV": {"the_layer_alone": 5.31, "with_it": 3.97}, "to_the_nearest_spectators_Å": ["H19–I(l) 2.71", "H17–I(l) 2.75", "H4–I(l) 2.92"], "structure_Å": "Mo1 0.00 0.00 2.25; C2 1.74 -2.72 4.79; H3 0.93 -3.41 4.56; H4 2.51 -2.82 4.01; H5 2.18 -3.02 5.75; C6 1.24 -1.27 4.88; C7 2.38 -0.38 5.42; H8 3.29 -0.49 4.81; H9 2.62 -0.70 6.45; H10 2.08 0.67 5.45; C11 0.05 -1.20 5.85; H12 -0.26 -0.17 6.03; H13 -0.80 -1.77 5.46; H14 0.34 -1.65 6.81; N15 0.86 -0.80 3.56; C16 -3.06 2.59 3.22; H17 -2.55 3.19 2.46; H18 -3.55 3.27 3.93; H19 -3.83 1.99 2.73; C20 -2.07 1.68 3.96; C21 -2.88 0.67 4.80; H22 -3.43 1.24 5.57; H23 -2.25 -0.07 5.30; H24 -3.62 0.15 4.18; C25 -1.16 2.50 4.89; H26 -0.69 3.33 4.35; H27 -1.76 2.93 5.70; H28 -0.37 1.87 5.33; N29 -1.24 1.00 2.96; C30 1.32 2.88 2.46; H31 0.34 3.23 2.13; H32 2.09 3.61 2.16; H33 1.33 2.78 3.55; N34 1.61 1.55 1.85; C35 2.94 1.11 2.37; H36 3.72 1.81 2.02; H37 3.17 0.09 2.05; H38 2.92 1.15 3.47; C39 -0.78 -3.06 2.34; H40 0.28 -3.18 2.11; H41 -0.92 -3.07 3.43; H42 -1.35 -3.90 1.91; N43 -1.29 -1.77 1.80; C44 -2.69 -1.62 2.28; H45 -3.13 -0.69 1.91; H46 -3.30 -2.48 1.93; H47 -2.69 -1.62 3.38; Si(s) 1.64 1.60 -0.03; Si(s) -1.31 -1.90 -0.08; I(l) -5.92 0.62 1.68; I(l) -1.40 5.68 2.47; I(l) 4.94 -2.26 2.49"}, "notes": ["Mo((CH3)3CN)2(N(CH3)2)2* is bound differently on the clean face (Mo to 1 Mo and 2 Si; N to 1 Si (×2)), so the two faces' values are of unlike states."], "run_times": ["a search for a fragment's layers with the learned potential PET-MAD (132 atoms): 2,333 s on 16 vCPUs (AMD EPYC).", "anneals by molecular dynamics, and relaxations with a learned potential, and not DFT (118 atoms): 35 s on one shared H100.", "relaxations with a learned potential, and not DFT, 2 runs (118 to 165 atoms): 1 to 2 s each on one shared H100.", "rev-vdW-DF2 relaxation of a slab in our DFT code, 10 runs (118 to 165 atoms): 95 to 2,147 s each on 16 vCPUs (AMD EPYC, Intel Xeon).", "rev-vdW-DF2 single point on a slab in our DFT code, with a search for lower electronic states, 8 runs (118 to 165 atoms): 38 to 1,405 s each on 16 vCPUs (AMD EPYC, Intel Xeon).", "a search for a fragment's poses with the learned potential PET-MAD (159 atoms): 3,012 s on 16 vCPUs (AMD EPYC).", "a search for a fragment's poses among spectators with the learned potential PET-MAD (165 atoms): 2,380 s on 16 vCPUs (AMD EPYC).", "a search for spectators' places around a held fragment with the learned potential PET-MAD (165 atoms): 236 s on 16 vCPUs (AMD EPYC).", "r²SCAN+rVV10 single point on a slab in our DFT code, with a search for lower electronic states, 4 runs (118 to 165 atoms): 125 to 259 s each on 16 vCPUs (AMD EPYC, Intel Xeon).", "optB88-vdW single point on a slab in our DFT code, with a search for lower electronic states, 4 runs (118 to 165 atoms): 41 to 167 s each on 16 vCPUs (AMD EPYC, Intel Xeon).", "RPBE single point on a slab in our DFT code, with a search for lower electronic states, 4 runs (118 to 165 atoms): 32 to 147 s each on 16 vCPUs (AMD EPYC, Intel Xeon).", "rev-vdW-DF2 force constants of an adsorbate by finite differences in our DFT code, 8 runs (165 atoms): 976 to 3,223 s each on 16 vCPUs (AMD EPYC, Intel Xeon).", "rev-vdW-DF2 relaxation with a molecule's height held in our DFT code, with the learned potential PET-MAD choosing the steps, 2 runs (165 atoms): 915 to 1,422 s each on 16 vCPUs (Intel Xeon)."]}